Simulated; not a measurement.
{"formula": "Y2MnSn2", "space_group": "C2/m", "property": "plasma frequency and Fermi velocity", "method": {"name": "r²SCAN", "program": "The DFT code and BoltzTraP2 26.3.1", "known_error": "In our tests on 28 metals, its plasma frequencies missed the measured ones by 13% in the median and were mostly too high, most of all in the magnets Fe and FeSn, at 1.7 and 2.6 times the measured."}, "notes": ["BoltzTraP2 interpolated the bands from 599 irreducible k-points. The sums over the Fermi surface are at 300 K, without spin–orbit coupling. The plasma frequency is Drude's, unscreened. All electrons are taken to have one mean free path λ, which isn't calculated. Correlations that make electrons heavier are left out.", "These are the figures of the magnetic order that is given, and can change much with that order.", "The remaining notes are on the crystal's structure and ground state.", "r²SCAN can give a metal moments that are too large, or that the real one lacks, and can choose the wrong order."], "structure": {"cell": {"a": 11.392, "b": 4.541, "c": 10.831, "beta": 116.95}, "sites": [["Y", "4i", 0.0026, 0, 0.1717], ["Y", "4i", 0.1834, 0, 0.6083], ["Mn", "4i", 0.2844, 0, 0.15], ["Sn", "4i", 0.3517, 0, 0.9302], ["Sn", "4i", 0.4706, 0, 0.6175]], "relaxed_in": "r²SCAN", "starting_structure": "a calculated one from the Alexandria database"}, "values": {"plasma_frequency_eV": 1.36, "rms_fermi_velocity_1e5_m_per_s": 2.43, "resistivity_times_mean_free_path_1e-16_ohm_m2": 73.3, "lowest_plasma_frequency_eV": 1.11, "highest_plasma_frequency_eV": 1.66, "resistivity_times_mean_free_path_along_best_axis_1e-16_ohm_m2": 50.6, "resistivity_times_mean_free_path_along_worst_axis_1e-16_ohm_m2": 103}, "ground_state": {"method": "r²SCAN", "program": "dft", "energy_above_hull_meV_per_atom": 0, "magnetic_order": "antiferromagnetic"}, "notes_on_the_results": {"notes": ["The plasma frequency is 1.66 eV at 2° from c, 1.25 at 2° from the normal to the bc plane and 1.11 along b, with a root mean square of 1.36. On their own k-mesh, these sums have 0.30 states per eV and atom at the Fermi level.", "The resistivity times λ is 50.6 × 10⁻¹⁶ Ω m² at 2° from c, 87.8 at 2° from the normal to the bc plane and 103 along b, with a harmonic mean of 73.3."]}, "run_times": {"this_property": ["r²SCAN single point with band energies, 5 runs (10 atoms, 450 k-points, spin-polarised): from 51 s to 1.7 min (both of those: bands at 320 k-points) on 16 vCPUs, summing to 6.6 min.", "BoltzTraP2, band interpolation and Boltzmann transport, 3 runs (10 atoms, 10 bands): from 3 s (86 irreducible k-points) to 3 s (599 irreducible k-points) on 4 vCPUs (AMD EPYC), summing to 9 s.", "Together these used 1.8 vCPU-hours."]}}